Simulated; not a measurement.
{"formula": "CdO", "space_group": "P6_3mc", "property": "Bader charges", "method": {"name": "r²SCAN, with Bader's analysis of the density", "program": "our DFT code", "known_error": "In our tests on over 100 crystals, our DFT code's and VASP's mean charges of an element differed by 0.01 e in the median, and by about 0.3 e at most, in perchlorates, where our DFT code's match a calculation with all the electrons."}, "notes": ["A Bader charge is not an oxidation state: in a salt it's usually smaller, and in an alloy it also counts how the atoms share the space.", "Our own script averages the atoms' charges, and gives any maximum of the density on a bond between two like atoms of a non-metal or metalloid to those atoms.", "The remaining notes are on the crystal's structure and ground state.", "The gap of an oxide of Zn, Cd, In or tetravalent Sn in r²SCAN is often half the real one."], "structure": {"cell": {"a": 3.608, "c": 11.568}, "sites": [["Cd", "2a", 0, 0, 0], ["Cd", "2b", "1/3", "2/3", 0.2503], ["O", "2a", 0, 0, 0.1909], ["O", "2b", "1/3", "2/3", 0.4404]], "relaxed_in": "r²SCAN", "starting_structure": "a calculated one from the Alexandria database"}, "values": {"mean_charges_e": {"Cd": 1.2, "O": -1.2}, "mean_basin_volumes_Å3": {"Cd": 17.7, "O": 14.9}}, "ground_state": {"method": "r²SCAN", "program": "our DFT code", "energy_above_hull_meV_per_atom": 87, "magnetic_order": "none"}, "notes_on_the_results": {"notes": ["The remaining notes are on the crystal's structure and ground state.", "The crystal lies 87 meV per atom above another structure of this formula, a measured one (COD 9006671) in space group Fm-3m."]}, "run_times": {"this_property": ["Our DFT code, r²SCAN single point with Bader charges (8 atoms, 400 k-points): 14 s on 4 vCPUs (AMD EPYC)."]}}